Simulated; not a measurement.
{"step": "CH3OH* → CH3O* + H*", "covered_by": "(EtCp)*, 3 in the cell, or 1.6 a nm²", "abbreviations": {"EtCp": "ethylcyclopentadienyl, C7H9"}, "face": "Ir(211)", "about": "Part of a network of reactions for the thermal atomic layer deposition of Ir on itself. The slab was cut from the crystal at rev-vdW-DF2's lattice (a = 3.859 Å), and is 8.5 Å thick, with its lowest 50% of atoms held. It has (111) terraces three atoms wide, between (100) steps. In rev-vdW-DF2's tests of this slab with Cl, CO and an adatom, a finer k-mesh than the energies' moved an energy of adsorption by up to 0.008 eV (0.4%), a wider cell (where the site was the same) by 0.009 eV (0.5%), and more held layers by 0.02 eV (1.2%), where the percentages are of those energies' mean size.", "method": "Plane-wave PAW DFT in our DFT code. rev-vdW-DF2 made the structures and vibrations, from starts that learned potentials proposed, and r²SCAN+rVV10, optB88-vdW and RPBE are single points on those structures. optB88-vdW is close kin to rev-vdW-DF2, so their agreement shows little. RPBE has no dispersion, so it binds large fragments too weakly, to the slab and to each other. A star marks what is adsorbed. Energies are electronic, with no zero-point energy unless they say so. PET-MAD ran with D3 dispersion. The slab is Ir120, with its lowest 60 atoms held, in a cell of 1.82 nm² by 25 Å, with a dipole correction. Its k-mesh is 2×2 shifted for structures and 2×2 shifted for energies, which are extrapolated from a Gaussian smearing of 0.2 eV. Each energy had a search for lower electronic states. rev-vdW-DF2's also tested for a magnet, and the other methods have spin only where it found one. In a bond or a structure the slab's atoms are marked (s) and the layer's (l), and z is from the slab's highest atom under the layer alone. Atoms count as bonded within 1.22 times the sum of their covalent radii plus 0.1 Å, and hollows of different stacking aren't told apart. Wavenumbers are with the slab held still, so by the reduced mass the stretch of a bond to one of its atoms is too low, by up to about half where that atom is much the lighter. The layer is held still too, so the stretch of a heavy atom's bond to one of its light atoms can be several times too low. The layer's copies are spectators, and whatever the equation names is added to them. Every structure has that same count, which stay whole on the slab but are arranged anew, and its energy is taken against the layer alone, as its own search arranged it, which needn't be the lowest way. What is added can squeeze the spectators into the rest of a small cell, which can cost more than on a wide face at this coverage. Only a metal atom that is added, bare or in a complex, may bond to spectators, and not if one of its ligands is their like. Any other bond to one counts as another species, and so as another step. Whether such a layer would form, or last at a process's temperature, isn't tested here. Each reactant and product is at its lowest found, in a cell of its own with the whole layer.", "the_layer_alone_in_rev-vdW-DF2": {"copies_by_their_bonds": {"C to 1 Ir (×5)": 2, "C to 1 Ir (×4)": 1}}, "search": "The learned potential PET-MAD began 18 scans and 40 guesses with the bonds half made, tried tops in 64 further arrangements of the spectators, and refined the lowest. DFT tried 3 of its lowest paths, and a lower one may exist. Moves between sites, of the spectators too, are taken to be faster than the step.", "known_errors": ["Against 15 barriers of small molecules on Ru, Rh, Ir and NiAl, derived from measurements (three are those of functionals that match molecular beams, one of them RPBE), the mean absolute error was 0.41 eV (46% of the mean size) in rev-vdW-DF2, 0.50 (55%) in r²SCAN+rVV10, 0.35 (39%) in optB88-vdW and 0.16 (18%) in RPBE. On average rev-vdW-DF2 put the 7 from the gas 0.56 eV (77%) too low, the 5 splittings on the surface 0.29 eV (31%) too low and the 3 recombinations 0.28 eV (22%) too high. In rev-vdW-DF2, 29 differences between them of over 0.2 eV (0.87 on average) were 58% off, and 86% had the right sign. So rev-vdW-DF2 missed our pass mark (0.2 eV and 25%, with differences under 50% off and 85% right in sign). RPBE met it. Trends between faces are barely tested. No measured case had a halogen, a precursor or a large ligand, or was on Mo or a silicide.", "That check is of clean faces. Among spectators only two values were checked, water's binding among O on Ru and CO's barrier to burning among O on Rh (with 0.44 of a layer, against the measured 0.5), and the mean absolute error was 0.18 eV (20% of the mean size) in rev-vdW-DF2, 0.33 (37%) in r²SCAN+rVV10, 0.18 (21%) in optB88-vdW and 0.27 (30%) in RPBE. These are too few for a pass.", "A lower arrangement may exist. A fragment that is no step's reactant has seldom had such a start.", "Of 161 random states and tops on covered faces, a search twice as long from another seed found one lower by over 0.1 eV for 29 (18%), by 1.12 eV at most, and only a higher one for 25. It found one for 1 of the 2 that had none.", "In 14 random cases with no spin in the narrower cells, VASP's r²SCAN+rVV10 gave the saddles' heights over their two ends within 0.008 eV of this program's on average (1.0% of their mean size), and 0.04 eV at worst."], "outcome": "The top is a saddle that was converged on DFT's forces, with a negative curvature along its mode. DFT relaxations from its two sides gave the structures before and after it. Those could stop at 0.05 eV/Å, so either may be a shelf and no true minimum.", "top_above_the_reactants_eV": {"covered": {"rev-vdW-DF2": 0.39, "r²SCAN+rVV10": 0.45, "optB88-vdW": 0.42, "RPBE": 0.44, "range": "0.06 eV, 14% of their mean size (0.06 eV without RPBE)"}, "clean": {"rev-vdW-DF2": 0.55, "r²SCAN+rVV10": 0.63, "optB88-vdW": 0.57, "RPBE": 0.58}}, "top_above_the_free_molecule_eV": {"covered": {"rev-vdW-DF2": -0.38, "r²SCAN+rVV10": -0.49, "optB88-vdW": -0.4, "RPBE": 0.37, "range": "0.86 eV, 210% of their mean size (0.11 eV without RPBE)", "signs": "differ, but only by RPBE's"}, "clean": {"rev-vdW-DF2": -0.36, "r²SCAN+rVV10": -0.48, "optB88-vdW": -0.36, "RPBE": 0.31}}, "top_above_the_products_eV": {"covered": {"rev-vdW-DF2": 1.22, "r²SCAN+rVV10": 1.39, "optB88-vdW": 1.22, "RPBE": 1.16, "range": "0.23 eV, 18% of their mean size (0.17 eV without RPBE)"}, "clean": {"rev-vdW-DF2": 1.32, "r²SCAN+rVV10": 1.5, "optB88-vdW": 1.32, "RPBE": 1.27}}, "reaction_energy_eV": {"covered": {"rev-vdW-DF2": -0.83, "r²SCAN+rVV10": -0.95, "optB88-vdW": -0.8, "RPBE": -0.73, "range": "0.22 eV, 27% of their mean size (0.15 eV without RPBE)", "signs": "agree"}, "clean": {"rev-vdW-DF2": -0.77, "r²SCAN+rVV10": -0.87, "optB88-vdW": -0.75, "RPBE": -0.69}}, "rise_of_the_top_from_the_clean_face_eV": {"rev-vdW-DF2": -0.01, "r²SCAN+rVV10": -0.01, "optB88-vdW": -0.04, "RPBE": 0.05, "range": "0.09 eV, of values near zero (0.03 eV without RPBE)", "signs": "differ, but only by RPBE's"}, "rates": {"about": "By transition-state theory, at kT/h over the highest in free energy of the top and the two sides, with no tunnelling, diffusion or count of equivalent paths. Where two fragments meet, a constant is per site, and is to be multiplied by both coverages. The adsorbate's atoms vibrate harmonically on a rigid slab, with imaginary modes and those under 50 cm⁻¹ raised to that, which understates the entropy of what is loosely bound. They leave out the layer's own vibrations and the entropy of its arrangements.", "°C": [200, 300, 400], "forward": {"rev-vdW-DF2_zero_point_change_to_the_top_eV": -0.2, "rev-vdW-DF2_prefactor_over_the_top_at_300_°C_per_s": "3.8e+12", "log10_rate_constant_per_s": {"rev-vdW-DF2": [10.5, 10.9, 11.2], "r²SCAN+rVV10": [9.9, 10.4, 10.8], "optB88-vdW": [10.2, 10.7, 11.0], "RPBE": [10.0, 10.5, 10.9], "range": [0.6, 0.5, 0.4], "range_without_RPBE": [0.6, 0.5, 0.4]}}, "backward": {"rev-vdW-DF2_zero_point_change_to_the_top_eV": -0.07, "rev-vdW-DF2_prefactor_over_the_top_at_300_°C_per_s": "2.0e+13", "log10_rate_constant_per_s": {"rev-vdW-DF2": [0.9, 3.1, 4.7], "r²SCAN+rVV10": [-0.9, 1.6, 3.4], "optB88-vdW": [1.0, 3.2, 4.7], "RPBE": [1.6, 3.7, 5.2], "range": [2.5, 2.1, 1.8], "range_without_RPBE": [1.9, 1.6, 1.3]}}, "from_the_gas": {"about": "Of an ideal gas that is trapped at every collision, and then either leaves or takes this step, on 15 sites a nm². It assumes a free way to where the path begins, which may be a ready hole in the layer, so the real chance may be orders of magnitude lower.", "collisions_per_site_and_s_at_10_Pa": [14000.0, 13000.0, 12000.0], "log10_chance_per_collision_if_the_way_in_is_free": {"rev-vdW-DF2": [0.0, -0.1, -0.2], "r²SCAN+rVV10": [0.0, 0.0, 0.0], "optB88-vdW": [0.0, 0.0, -0.1], "RPBE": [-6.2, -5.6, -5.2], "range": [6.2, 5.6, 5.2], "range_without_RPBE": [0.0, 0.1, 0.2]}}}, "in_rev-vdW-DF2": {"apart": {"CH3OH*": "O to 1 Ir", "CH3O*": "O to 2 Ir", "H*": "H to 2 Ir"}, "along_the_path": {"before": {"eV_against_the_top_on_the_structures_mesh": -0.39, "parting_O5–H6_Å": 0.99, "bonded": "O to 1 Ir"}, "top": {"eV_against_the_top_on_the_structures_mesh": 0.0, "parting_O5–H6_Å": 1.35, "bonded": "O to 1 Ir; H to 1 Ir"}, "after": {"eV_against_the_top_on_the_structures_mesh": -0.8, "parting_O5–H6_Å": 3.17, "bonded": "O to 1 Ir; H to 1 Ir"}}, "at_the_top": {"bonds_to_the_slab_Å": {"O5–Ir(s)": [2.11], "H6–Ir(s)": [1.8]}, "own_bonds_Å": {"C1–H2": 1.1, "C1–H3": 1.1, "C1–H4": 1.1, "C1–O5": 1.43}, "bader_charge_e": -0.2, "bader_charges_e": {"C1": 0.46, "H2": 0.01, "H3": 0.02, "H4": 0.01, "O5": -0.94, "H6": 0.24}, "work_function_eV": {"the_layer_alone": 4.12, "with_it": 4.1}, "wavenumbers_cm-1": "1127i 55 115 153 196 223 387 781 962 1063 1129 1135 1400 1417 1425 2889 2956 2982", "to_the_nearest_spectators_Å": ["H2–H(l) 2.45", "O5–H(l) 2.69", "H3–H(l) 2.80"], "structure_Å": "C1 0.00 0.00 2.37; H2 0.49 -0.97 2.22; H3 0.56 0.76 1.79; H4 0.01 0.26 3.44; O5 -1.36 -0.07 1.94; H6 -1.74 1.11 1.39; Ir(s) -1.68 -0.65 -0.07; Ir(s) -2.29 1.98 -0.08; H(l) -0.02 -3.35 2.54; H(l) -3.88 -0.66 2.71; H(l) 2.92 2.22 2.11"}}, "notes": ["Some of the clean face's values are from a cell of another width."], "doubts": ["The barrier to getting through the layer from the gas has no estimate here, and may be what limits this step."], "run_times": ["a search for a fragment's layers with the learned potential PET-MAD (280 atoms): 9,107 s on 16 vCPUs (Intel Xeon).", "anneals by molecular dynamics, and relaxations with a learned potential, and not DFT (168 atoms): 125 s on one shared H100.", "relaxations with a learned potential, and not DFT (168 atoms): 2 s on one shared H100.", "rev-vdW-DF2 relaxation of a slab in our DFT code, 4 runs (168 atoms): 484 to 1,137 s each on 16 vCPUs (AMD EPYC).", "rev-vdW-DF2 single point on a slab in our DFT code, with a search for lower electronic states, 4 runs (168 to 174 atoms): 85 to 558 s each on 16 vCPUs (AMD EPYC, Intel Xeon).", "a search for a fragment's poses with the learned potential PET-MAD (126 atoms): 439 s on 16 vCPUs (AMD EPYC).", "a search for a step's saddles with the learned potential PET-MAD, 2 runs (126 to 174 atoms): 676 to 1,573 s each on 16 vCPUs (AMD EPYC).", "a search for a fragment's poses among spectators with the learned potential PET-MAD (174 atoms): 1,090 s on 16 vCPUs (Intel Xeon).", "rev-vdW-DF2 search for a saddle and its ends in our DFT code, with the learned potential PET-MAD choosing the steps (174 atoms): 2,297 s on 16 vCPUs (AMD EPYC).", "r²SCAN+rVV10 single point on a slab in our DFT code, with a search for lower electronic states, 2 runs (168 to 174 atoms): 468 to 577 s each on 16 vCPUs (Intel Xeon).", "optB88-vdW single point on a slab in our DFT code, with a search for lower electronic states, 2 runs (168 to 174 atoms): 110 to 319 s each on 16 vCPUs (AMD EPYC, Intel Xeon).", "RPBE single point on a slab in our DFT code, with a search for lower electronic states, 2 runs (168 to 174 atoms): 91 to 111 s each on 16 vCPUs (Intel Xeon).", "rev-vdW-DF2 force constants of an adsorbate by finite differences in our DFT code (174 atoms): 5,056 s on 16 vCPUs (Intel Xeon)."]}